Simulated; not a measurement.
{"formula": "Rh4PtZn5", "space_group": "P4/mmm", "property": "electric field gradients and quadrupole couplings", "method": {"name": "r²SCAN", "program": "dft", "known_error": "These runs use's own PAW data, which differ from the ground state's."}, "notes": ["The gradients are for atoms at rest. Vzz is the tensor's principal value of largest size. A coupling is the size of eQVzz/h, for the isotope's tabulated quadrupole moment Q (Stone, IAEA, INDC(NDS)-0833, 2021). A site's number counts its element's sites in the structure's order.", "Spin–orbit coupling is left out, which can move the gradients at and beside Pt. In our tests it moved some heavy elements' by next to nothing, and Bi's in Bi₂Se₃ by over half.", "We haven't compared a gradient at Pt with measurement, so the known error doesn't cover it."], "caution": "Some of these results are doubtful; see the notes after them.", "structure": {"cell": {"a": 2.995, "c": 14.982}, "sites": [["Rh", "2g", 0, 0, 0.2026], ["Rh", "2g", 0, 0, 0.4011], ["Pt", "1a", 0, 0, 0], ["Zn", "1d", 0.5, 0.5, 0.5], ["Zn", "2h", 0.5, 0.5, 0.1051], ["Zn", "2h", 0.5, 0.5, 0.302]], "relaxed_in": "r²SCAN", "starting_structure": "a calculated one from the Alexandria database"}, "values": {"sites": {"Rh1": {"Vzz_1e21_V_per_m2": 1.02, "asymmetry": 0.0}, "Rh2": {"Vzz_1e21_V_per_m2": null}, "Pt": {"Vzz_1e21_V_per_m2": -3.75, "asymmetry": 0.0, "Vzz_axis": "along c"}, "Zn1": {"Vzz_1e21_V_per_m2": 0.15, "asymmetry": 0.0, "isotope": "67Zn", "quadrupole_coupling_size_MHz": 0.441, "highest_NQR_line_MHz": 0.132}, "Zn2": {"Vzz_1e21_V_per_m2": 0.1, "asymmetry": 0.0, "isotope": "67Zn", "quadrupole_coupling_size_MHz": 0.285, "highest_NQR_line_MHz": 0.085}, "Zn3": {"Vzz_1e21_V_per_m2": 0.02}}}, "ground_state": {"method": "r²SCAN", "program": "dft", "energy_above_hull_meV_per_atom": 12, "magnetic_order": "none"}, "notes_on_the_results": {"notes": ["In 10²¹ V/m², Vzz comes out as under 0.005 in size at Rh2. That isn't given as a value, since it changes much with the k-points.", "By Löwdin's projections in the DFT code, Pt's d orbitals hold 9.32 electrons, and dxy + dx²−y² − (dxz + dyz)/2 − dz² is 0.00, with z along the axis of Vzz. These counts move charge from anions to cations, so they compare only between sites with like neighbours, and to about 0.03 electron. A positive imbalance makes Vzz more positive, but uneven p orbitals, which aren't counted, often outweigh it.", "The gradient at Pt is what is left of large parts that cancel.", "At Rh1, Zn1, Zn2 and Zn3, a coarser mesh of k-points may change the gradient by up to a quarter, or by 0.04 × 10²¹ V/m² where it is small.", "At Zn3 the asymmetry comes out as 0.00, and 67Zn's coupling and highest NQR line as 0.052 and 0.016 MHz. Only Vzz is given as a value, and it shows only that the gradient is near zero, since in a metal so small a one may be mostly the k-mesh's noise."]}, "run_times": {"this_property": ["r²SCAN single point with electric field gradients (10 atoms, 2,888 k-points): 3.9 min on 4 vCPUs (Intel Xeon).", "r²SCAN single point with electric field gradients on a coarser k-mesh as a check (10 atoms, 1,350 k-points): 53 s on 4 vCPUs (Intel Xeon).", "r²SCAN single point (10 atoms, 676 k-points): 35 s on 4 vCPUs (AMD EPYC).", "Together these used 21 vCPU-minutes."]}}